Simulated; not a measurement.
{"formula": "V5Se4", "space_group": "C2/m", "property": "dilute substitutional solute", "of": {"solute": "Mn"}, "method": {"name": "r²SCAN supercell, relaxed in a fixed cell and corrected for its strain", "program": "dft", "known_error": "In pure non-magnetic metals, plain r²SCAN missed 22 measured heats of solution by 0.13 eV on average and up to 0.5, 32 changes of volume by 0.6 Å³ and up to 3.8, with transition metals' the worst, and 18 bindings with a vacancy by 0.07 eV and up to 0.2, and all three heats at saturation were 0.3 to 0.7 eV too high; no compound was checked; no magnet was checked in this functional."}, "notes": ["One atom of Mn took the place of one of V or Se in an antiferromagnetic supercell of 54 atoms that repeats every 9.8 Å, and the atoms were relaxed in the fixed cell. Each of five unlike sites was calculated.", "An element's sites are numbered in the order in which the structure lists them.", "The remaining notes are on the crystal's structure and ground state.", "r²SCAN can give a metal moments that are too large, or that the real one lacks, and can choose the wrong order.", "r²SCAN's large moments on V made several metals' volumes over 5% too large in our tests."], "caution": "Some of these results are doubtful; see the notes after them.", "structure": {"cell": {"a": 12.832, "b": 3.817, "c": 9.035, "beta": 131.63}, "sites": [["V", "2a", 0, 0, 0], ["V", "4i", 0.3078, 0, 0.6912], ["V", "4i", 0.4053, 0, 0.0727], ["Se", "4i", 0.0652, 0, 0.339], ["Se", "4i", 0.2628, 0, 0.1903]], "relaxed_in": "r²SCAN", "starting_structure": "a calculated one from the Materials Project"}, "values": {"replaces": "V", "site": ["V", "4i", 0.4053, 0, 0.0727], "heat_of_solution_from_its_element_eV": 0.27, "chemical_potential_of_the_replaced_atom_for_that_heat_from_its_element_eV": 0.0, "heat_of_solution_at_saturation_eV": 0.71, "change_of_volume_Å3_per_solute_atom": 1.5, "solute_moment_μB": 4.0}, "ground_state": {"method": "r²SCAN", "program": "dft", "energy_above_hull_meV_per_atom": 63, "magnetic_order": "antiferromagnetic"}, "notes_on_the_results": {"notes": ["Its heat of solution on V3 is 0.27 eV, counted from antiferromagnetic δ-Mn (space group Im-3m, lower in r²SCAN than its usual form). By these energies the host lies above a mixture of other phases, and so can't grow in equilibrium. The conditions that those would set stand in for its growth, with a chemical potential, counted from the element at 0 K, of 0.00 eV for V. The heat would be 0.42 eV on V2, 0.58 eV on V1, 1.88 eV on Se2 and 2.02 eV on Se1. At saturation the heat on V3 is 0.71 eV, with chemical potentials, counted from the elements at 0 K, of −0.45 eV for Mn and 0.00 eV for V, in equilibrium with elemental V and solid VMn from the Materials Project. The higher the heat at saturation, the less dissolves. The host lies 63 meV per atom above its competing phases of other formulas, and is taken as level with them for the chemical potentials, which is a convention: setting them by the host and some of those phases could move a heat by many times that much.", "With the Mn on V3, relaxing moves the nearest atoms: 4 V by 0.02 Å inwards; 5 Se by 0.04 Å outwards. The Mn ends 0.11 Å off the site, and as nearest neighbours has 5 Se at 2.59 to 2.72 Å and 4 V at 2.62 to 2.85 Å. By the cell's stress and the host's bulk modulus, each atom of Mn would swell the crystal by 1.5 Å³, or 8% of a mean atom's volume. The Mn has a moment of 3.95 μB. A real solute's may fluctuate or be screened, which this calculation can't show, and its size and heat depend on it. The cell has a net moment of 2.02 μB, along the solute's.", "On V2 the Mn would change the volume by +1.3 Å³, has a moment of 4.04 μB, and has 5 Se at 2.54 to 2.72 Å and 4 V at 2.80 to 2.93 Å. On V1 it would change the volume by +1.9 Å³, has a moment of 3.71 μB, and has 8 V at 2.60 to 2.91 Å and 4 Se at 2.61 Å. On Se2 it would change the volume by −6.7 Å³, ends 0.57 Å off the site, has a moment of 3.77 μB, and has 6 V at 2.58 to 3.01 Å. On Se1 it would change the volume by −1.5 Å³, has a moment of 3.60 μB, and has 6 V at 2.49 to 2.77 Å.", "No site between the atoms was calculated. Each cell was relaxed again after the Mn had been pushed 0.3 Å off its place, so that no symmetry could hold it. That gained no more than 0.02 eV. A lower form may still have been missed. Zero-point motion and the entropy of vibrations are left out.", "Only the neutral solute was calculated. The host's bands only touch or overlap slightly, so the real crystal may have a gap, and a charged solute may then cost less.", "The remaining notes are on the crystal's structure and ground state.", "The crystal's relaxation began in space group I4/m with 9 atoms in the primitive cell, and didn't keep that symmetry.", "The ground state's bands, in r²SCAN, touch or overlap only slightly, and that functional can close a real gap."]}, "run_times": {"this_property": ["Choice of a supercell: 3 s on 16 vCPUs (AMD EPYC).", "r²SCAN single point (18 atoms, 450 k-points, spin-polarised): 79 s on 16 vCPUs (AMD EPYC).", "r²SCAN single point, 17 runs (spin-polarised): from 35 s (54 atoms, 18 k-points) to 10 min (54 atoms, 150 k-points) on 16 vCPUs (AMD EPYC), summing to 53 min.", "r²SCAN relaxation in a fixed cell, 16 runs (54 atoms, 18 k-points, spin-polarised): from 64 s (4 steps) to 5.1 min (8 steps) on 16 vCPUs, summing to 45 min.", "Together these used 27 vCPU-hours.", "Its runs, timed or not, include those on the perfect crystal, but not any shared ones behind its elements' energies and its competing phases."]}}